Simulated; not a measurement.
{"formula": "YCrFeSi2", "space_group": "I-4m2", "property": "phonon-limited electrical resistivity", "method": {"name": "An attempt at harmonic phonons and their coupling to each spin's electrons by linear response in PBEsol, without spin–orbit coupling, and then at the Boltzmann equation with the spins held as they came out, whose result our own script scales to the converged plasma energies", "program": "dft"}, "notes": ["Magnons and disorder of the spins are left out. They add to the resistivity and mix the two spins' currents, the more so the nearer the ordering temperature is, which isn't calculated here.", "These numbers are for spins that are held in order, which can itself make directions differ. If the real crystal orders only below 300 K, or not at all, then at 300 K its current isn't polarised, and any disordered moments may scatter more than the phonons do.", "It's in PBEsol since we don't run r²SCAN's linear response on magnets.", "The remaining notes are on the crystal's structure and ground state.", "r²SCAN puts the magnetic metals Cr, Fe and Co too low in energy beside many of their compounds, so one that has been made can seem unstable, most of all where that element is among its competing phases.", "r²SCAN can give a metal moments that are too large, or that the real one lacks, and can choose the wrong order."], "caution": "Some of these results are doubtful; see the notes after them.", "values": {"resistivity_300K_microohm_cm": null}, "structure": {"cell": {"a": 3.902, "c": 10.409}, "sites": [["Y", "2a", 0, 0, 0], ["Cr", "2c", 0, 0.5, 0.25], ["Fe", "2d", 0, 0.5, 0.75], ["Si", "4e", 0, 0, 0.3818]], "relaxed_in": "r²SCAN", "starting_structure": "a calculated one from the Alexandria database"}, "ground_state": {"method": "r²SCAN", "program": "dft", "energy_above_hull_meV_per_atom": 30, "magnetic_order": "antiferromagnetic"}, "notes_on_the_results": {"notes": ["No value is given. Its Fermi surface has features that are too fine for the mesh. There were 2 runs, in which the phonons' mesh, the k-points and the Fermi surface's mesh stood for supercells of the following widths. At 15, 30 and 90 Å, the Fermi surface wasn't well resolved. At 15, 30 and 120 Å, the same happened. No larger mesh was tried, by our limits on a calculation's memory and time.", "The run's numbers follow all the same. They may be far off.", "The DFT code relaxed the crystal again in PBEsol, starting from the ground state's magnetic order, where its volume is 3.8% smaller. The moments within its atoms' spheres are 29% below the ground state's. Linear response gave its harmonic phonons and their coupling to each spin's electrons, on a mesh that stands for a supercell 15 Å wide.", "With the spins held as they came out, the Boltzmann equation gives a perfect crystal 48.2 μΩ cm from phonons at 300 K, as the inverse of its mean conductivity. It is 44.2 in the plane of a and b, and 58.9 along c. The mean free path, weighted by the current, is 5.80 nm.", "Carriers, in PBEsol: those of each spin have a plasma energy of 1.69 eV and 0.23 states per eV per atom, with λ = 0.21 and λ_tr = 0.22. λ_tr counts each collision by how much it turns the current.", "The two spins conduct alike along every direction, so the current isn't polarised.", "By Drude's formula, the resistivity is scaled from the plasma energies on the Fermi surface's mesh to the converged ones. On half as many points along each axis of that mesh, it differs by up to 5%. For a spin that carries much of the current, the density of states on the mesh for the Fermi surface is 11% below the converged one, so λ is probably about as much too low. These numbers are from the run at 15, 30 and 120 Å. At q = (0, 0, 0.5), q = (0.25, 0.25, 0.5) and q = (0.5, 0, 0.5) in the reciprocal axes of the cell that is given, where a distortion would double the magnetic cell, the phonons are merely interpolated, so an instability there could be missed.", "The remaining notes are on the crystal's structure and ground state.", "Another structure of this formula, one from our own calculations in space group P4/nmm, lies 10 meV per atom below the crystal."], "on_the_method": {"known_error": "It leaves out magnons and disorder of the spins, and in our tests it gave 0.24 to 0.79 times the measured resistivities of seven magnets that are ordered at 300 K, and Fe's current a polarisation of 21%, against 77% measured in a film (arXiv:2412.20531). Those runs had passed the checks that this one failed."}}, "run_times": {"this_property": ["PBEsol single point (20 atoms, 36 k-points, spin-polarised): 14 s on 4 vCPUs (AMD EPYC).", "PBEsol single point (20 atoms, 294 k-points, spin-polarised): 14 s on 16 vCPUs (Intel Xeon).", "PBEsol relaxation (20 atoms, 128 k-points, spin-polarised, 6 steps): 95 s on 16 vCPUs (Intel Xeon).", "PBEsol DFPT electron–phonon coupling with its ground state and Boltzmann resistivity, 2 runs (20 atoms, 64 k-points, 8-point q-mesh, spin-polarised): 34 min (4,096-point fine k- and q-mesh) and 35 min (1,728-point fine k- and q-mesh) on 60 vCPUs (AMD EPYC).", "Together these used 69 vCPU-hours."]}}